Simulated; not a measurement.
{"formula": "C6H11BrO2", "space_group": "P2_1/c", "property": "spin–orbit splittings at the band edges", "method": {"name": "r²SCAN with spin–orbit coupling", "program": "dft", "known_error": "In our tests on 11 semiconductors with no atom heavier than tellurium, r²SCAN's split-off energies were typically 5% under the measured ones (in Carrier and Wei, arXiv:cond-mat/0403409), while its gaps are usually too narrow, and its spin splittings have had only one test against measurement (Sakano et al., arXiv:1205.3005)."}, "notes": ["The bands, and so the gap, were made self-consistent with spin–orbit coupling, with no atom moved.", "The crystal has an inversion, which with time reversal keeps every level twofold, so no band's spins are split.", "Coordinates of k are in the reciprocal axes of the conventional cell.", "The remaining notes are on the crystal's structure and ground state.", "In a crystal of molecules, the gap in r²SCAN+rVV10 was typically 35 to 45% narrower than by G₀W₀ in our tests."], "structure": {"cell": {"a": 10.207, "b": 5.185, "c": 14.928, "beta": 112.65}, "sites": [["C", "4e", 0.0913, 0.099, 0.1332], ["C", "4e", 0.1628, 0.177, 0.2377], ["C", "4e", 0.2153, 0.5516, 0.8059], ["C", "4e", 0.2641, 0.0203, 0.4127], ["C", "4e", 0.3155, 0.72, 0.9758], ["C", "4e", 0.3649, 0.6577, 0.0822], ["H", "4e", 0.0153, 0.2251, 0.0029], ["H", "4e", 0.0857, 0.2094, 0.7559], ["H", "4e", 0.131, 0.6958, 0.7884], ["H", "4e", 0.1766, 0.1103, 0.4264], ["H", "4e", 0.2488, 0.189, 0.7441], ["H", "4e", 0.2296, 0.6377, 0.4562], ["H", "4e", 0.3018, 0.6461, 0.7923], ["H", "4e", 0.2795, 0.5932, 0.1035], ["H", "4e", 0.3496, 0.1637, 0.4319], ["H", "4e", 0.4019, 0.6904, 0.4606], ["H", "4e", 0.452, 0.5202, 0.1067], ["O", "4e", 0.0587, 0.6258, 0.6081], ["O", "4e", 0.0638, 0.2082, 0.5713], ["Br", "4e", 0.4413, 0.5293, 0.6605]], "relaxed_in": "r²SCAN+rVV10", "starting_structure": "a measured one from the Crystallography Open Database"}, "values": {"r²SCAN_gap_without_the_coupling_eV": 5.46, "r²SCAN_gap_with_the_coupling_eV": 5.37, "valence_top_at": "near k = (0, 0.42, 0.5)", "conduction_bottom_at": "zone-boundary point k = (0.5, 0, 0)", "valence_spin_splitting_meV": 0, "valence_spin_splitting_coefficient_α_eV_Å": 0, "conduction_spin_splitting_meV": 0, "conduction_spin_splitting_coefficient_α_eV_Å": 0}, "ground_state": {"method": "r²SCAN+rVV10", "program": "dft", "energy_above_hull_meV_per_atom": 99, "magnetic_order": "none"}, "notes_on_the_results": {"notes": ["Without the coupling, neither edge is a threefold level that lies clear of the other bands, so no split-off energy is given.", "The remaining notes are on the crystal's structure and ground state.", "Its volume ends 7% smaller than in the measured structure from which it began. The calculation leaves out thermal and zero-point expansion."]}, "run_times": {"this_property": ["r²SCAN single point, 2 runs (80 atoms): 22 s (18 k-points) and 37 s (60 k-points) on 16 vCPUs (Intel Xeon).", "r²SCAN single point with band energies, 4 runs (80 atoms, 18 k-points): from 15 s (bands at 43 k-points) to 31 s (bands at 38 k-points) on 16 vCPUs, summing to 1.7 min.", "r²SCAN+SOC single point with band energies (80 atoms, 18 k-points, with a search for the band edges over many further k-points): 22 s on 16 vCPUs (AMD EPYC).", "Together these used 49 vCPU-minutes."]}}